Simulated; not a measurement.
{"fragment": "NH3", "formula": "H3N", "face": "CoAl(110)", "about": "Part of a network of reactions for the thermal atomic layer deposition of CoAl on itself. The slab was cut from the crystal at rev-vdW-DF2's lattice (a = 2.839 Å), and is 6.2 Å thick, with its lowest 50% of atoms held and Al and Co outermost. It's the face that NiAl and RhAl have lowest in rev-vdW-DF2, and its surface energy is 5% above that of CoAl's own lowest, (210), at the middle of the film's range of chemical potentials. In rev-vdW-DF2's tests of this slab with Cl, CO and an adatom, a finer k-mesh than the energies' moved an energy of adsorption by up to 0.02 eV (0.8%), a wider cell (where the site was the same) by 0.006 eV (0.3%), and more held layers by 0.04 eV (1.9%), where the percentages are of those energies' mean size. The clean slab has no moment in rev-vdW-DF2, but r²SCAN+rVV10 has a magnetic state that is 41 meV an atom lower, which isn't used.", "method": "Plane-wave PAW DFT. rev-vdW-DF2 made the structures and vibrations, from starts that learned potentials proposed, and r²SCAN+rVV10, optB88-vdW and RPBE are single points on those structures. optB88-vdW is close kin to rev-vdW-DF2, so their agreement shows little, and RPBE has no dispersion, so it binds large fragments too weakly. A star marks what is adsorbed. Each fragment is alone in its cell on a clean face, where a film that grows is crowded and rough. Energies are electronic, with no zero-point energy unless they say so. The slab is Al32Co32, with its lowest 32 atoms held, in a cell of 0.91 nm² by 22.5 Å, with a dipole correction. Its k-mesh is 2×2 shifted for structures and 3×3 shifted for energies, which are extrapolated from a Gaussian smearing of 0.2 eV. Each energy had a search for lower electronic states. rev-vdW-DF2's also tested for a magnet, and the other methods have spin only where it found one. Free molecules and solids were relaxed in rev-vdW-DF2 too, in cells and meshes of their own, and each method has one cutoff for them and the slab. Atoms count as bonded within 1.22 times the sum of their covalent radii plus 0.1 Å, and hollows of different stacking aren't told apart. Wavenumbers are with the slab held still, so by the reduced mass the stretch of a bond to one of its atoms is too low, by up to about half where that atom is much the lighter.", "search": "The learned potential PET-MAD relaxed 32 starts, which were made by docking it at random sites. It then tried 16 changes to the lowest. Another learned potential relaxed 96 more starts. DFT relaxed 2 of the proposed structures.", "known_errors": ["Against 9 binding energies of H, O and small molecules on Ru, Rh and Ir, derived from measurements, the mean absolute error was 0.33 eV (29% of the mean size) in rev-vdW-DF2, 0.49 (43%) in r²SCAN+rVV10, 0.33 (29%) in optB88-vdW and 0.29 (25%) in RPBE. In rev-vdW-DF2, all of them were too strong. RPBE's error is mostly that of NH₃ and two alkanes, which it binds too weakly or not at all. In rev-vdW-DF2, 7 differences between them of over 0.2 eV (0.61 on average) were 25% off, and 100% had the right sign. So rev-vdW-DF2 missed our pass mark (0.2 eV and 25%, with differences under 50% off and 85% right in sign). Trends between faces are barely tested. No measured case had a halogen, a precursor or a large ligand, or was on Mo or a compound.", "A random 75 early fragments were searched again, about three times as hard and from another seed. In rev-vdW-DF2 that found a state over 0.1 eV lower (3% of a mean formation energy) in 6 of them, by at most 0.8 eV. The larger ones among them had had about 50 to 65 starts on PET-MAD, where later ones have 112."], "adsorption_energy_eV": {"reaction": "NH3(g) → NH3*", "rev-vdW-DF2": -0.95, "r²SCAN+rVV10": -1.13, "optB88-vdW": -0.92, "RPBE": -0.49, "range": "0.64 eV, 73% of their mean size (0.21 eV without RPBE)", "signs": "agree"}, "desorption": {"about": "Whole, by detailed balance with an ideal gas, assuming that every collision sticks with no barrier, on 15 sites a nm². It may react sooner. The adsorbate's atoms vibrate harmonically on a rigid slab, with imaginary modes and those under 50 cm⁻¹ raised to that, which understates the entropy of what is loosely bound.", "°C": [200, 300, 400], "rev-vdW-DF2_zero_point_change_on_adsorbing_eV": 0.11, "free_energy_of_adsorption_at_10_Pa_eV": {"rev-vdW-DF2": [0.21, 0.43, 0.65], "r²SCAN+rVV10": [0.03, 0.25, 0.47], "optB88-vdW": [0.24, 0.46, 0.68], "RPBE": [0.66, 0.88, 1.1]}, "log10_rate_constant_per_s": {"rev-vdW-DF2": [6.5, 8.0, 9.1], "r²SCAN+rVV10": [4.6, 6.5, 7.7], "optB88-vdW": [6.8, 8.3, 9.3], "RPBE": [11.3, 12.0, 12.5], "range": [6.7, 5.5, 4.8], "range_without_RPBE": [2.2, 1.8, 1.6]}}, "in_rev-vdW-DF2": {"bonded": "N to 1 Co", "bonds_to_the_slab_Å": {"N1–Co(s)": [2.06]}, "own_bonds_Å": {"N1–H2": 1.02, "N1–H3": 1.03, "N1–H4": 1.02}, "bader_charge_e": 0.1, "bader_charges_e": {"N1": -1.02, "H2": 0.37, "H3": 0.37, "H4": 0.37}, "work_function_eV": {"clean": 5.0, "with_it": 4.09}, "d_band_centre_of_the_bonded_atoms_when_clean_eV": -0.72, "largest_move_of_a_slab_atom_Å": 0.19, "wavenumbers_cm-1": "68 130 142 334 603 614 1190 1585 1599 3312 3409 3425", "poses_and_their_eV_above_it_on_the_structures_mesh": [["N to 1 Co", 0.0], ["N to 1 Al", 0.17]], "structure_Å": "N1 0.00 0.00 2.05; H2 0.88 0.37 2.43; H3 -0.76 0.59 2.41; H4 -0.14 -0.94 2.42; Co(s) 0.05 -0.03 -0.01"}, "run_times": ["a search for a fragment's poses with the learned potential PET-MAD (68 atoms): 87 s on 16 vCPUs (AMD EPYC).", "relaxations with a learned potential, and not DFT (68 atoms): 9 s on one shared H100.", "rev-vdW-DF2 relaxation of a slab, 3 runs (64 to 68 atoms): 17 to 102 s each on 16 vCPUs (AMD EPYC).", "rev-vdW-DF2 single point on a slab, with a search for lower electronic states, 3 runs (64 to 68 atoms): 11 to 326 s each on 16 vCPUs (AMD EPYC).", "r²SCAN+rVV10 single point on a slab, with a search for lower electronic states, 2 runs (64 to 68 atoms): 62 to 95 s each on 16 vCPUs (AMD EPYC).", "optB88-vdW single point on a slab, with a search for lower electronic states, 2 runs (64 to 68 atoms): 23 to 30 s each on 16 vCPUs (AMD EPYC).", "RPBE single point on a slab, with a search for lower electronic states, 2 runs (64 to 68 atoms): 15 to 30 s each on 16 vCPUs (AMD EPYC).", "rev-vdW-DF2 force constants of an adsorbate by finite differences in the DFT code (68 atoms): 241 s on 16 vCPUs (AMD EPYC)."]}